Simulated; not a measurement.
{"formula": "Ti4Mn3Cu", "space_group": "Pmmm", "property": "electric field gradients and quadrupole couplings", "method": {"name": "r²SCAN", "program": "dft", "known_error": "In our tests on 74 crystals, none a known magnet or with a U, 83 quadrupole couplings lay typically 10% from the measured ones, but small ones can be far off, and in four salts with nearly degenerate d orbitals Fe's Mössbauer splittings were mostly 1.6 to 3 times too large."}, "notes": ["The gradients are for atoms at rest. Vzz is the tensor's principal value of largest size. A coupling is the size of eQVzz/h, for the isotope's tabulated quadrupole moment Q (Stone, IAEA, INDC(NDS)-0833, 2021). A site's number counts its element's sites in the structure's order.", "The gradients are those of the magnetic state, whose order, uneven filling of the orbitals or slight distortion can give a site a gradient or an asymmetry that the structure's symmetry forbids. Where it makes a site's atoms differ, the largest is given. An NQR line leaves out the hyperfine field of that order, which would split it.", "The remaining notes are on the crystal's structure and ground state.", "r²SCAN can give a metal moments that are too large, or that the real one lacks, and can choose the wrong order."], "caution": "Some of these results are doubtful; see the notes after them.", "structure": {"cell": {"a": 3.038, "b": 4.372, "c": 8.729}, "sites": [["Ti", "1a", 0, 0, 0], ["Ti", "1c", 0, 0, 0.5], ["Ti", "2r", 0, 0.5, 0.2523], ["Mn", "1f", 0.5, 0.5, 0], ["Mn", "2s", 0.5, 0, 0.243], ["Cu", "1h", 0.5, 0.5, 0.5]], "relaxed_in": "r²SCAN", "starting_structure": "a calculated one from the Alexandria database"}, "values": {"sites": {"Ti1": {"Vzz_1e21_V_per_m2": 0.68, "asymmetry": 0.34, "isotope": "49Ti", "quadrupole_coupling_size_MHz": 4.05, "highest_NQR_line_MHz": 0.857}, "Ti2": {"Vzz_1e21_V_per_m2": 1.07, "asymmetry": 0.87, "isotope": "49Ti", "quadrupole_coupling_size_MHz": 6.41, "highest_NQR_line_MHz": 1.26}, "Ti3": {"Vzz_1e21_V_per_m2": 0.81, "asymmetry": 0.75, "isotope": "49Ti", "quadrupole_coupling_size_MHz": 4.84, "highest_NQR_line_MHz": 0.974}, "Mn1": {"Vzz_1e21_V_per_m2": -0.63, "asymmetry": 0.68, "isotope": "55Mn", "quadrupole_coupling_size_MHz": 5.02, "highest_NQR_line_MHz": 1.4}, "Mn2": {"Vzz_1e21_V_per_m2": -0.47, "asymmetry": 0.32, "isotope": "55Mn", "quadrupole_coupling_size_MHz": 3.78, "highest_NQR_line_MHz": 1.11}, "Cu": {"Vzz_1e21_V_per_m2": -0.95, "asymmetry": 0.17, "Vzz_axis": "along b", "isotope": "63Cu", "quadrupole_coupling_size_MHz": 5.06, "highest_NQR_line_MHz": 2.54}}}, "ground_state": {"method": "r²SCAN", "program": "dft", "energy_above_hull_meV_per_atom": 27, "magnetic_order": "ferrimagnetic"}, "notes_on_the_results": {"notes": ["By Löwdin's projections, Cu's d orbitals hold 9.65 electrons, and dxy + dx²−y² − (dxz + dyz)/2 − dz² is 0.00, with z along the axis of Vzz. These counts move charge from anions to cations, so they compare only between sites with like neighbours, and to about 0.03 electron. A positive imbalance makes Vzz more positive, but uneven p orbitals, which aren't counted, often outweigh it.", "At Ti1, Ti2, Ti3, Mn1 and Mn2, a coarser mesh of k-points may change the gradient by up to a quarter, or by 0.04 × 10²¹ V/m² where it is small.", "Where the asymmetry is near 1, Vzz's sign and axis say little.", "The remaining notes are on the crystal's structure and ground state.", "Another structure of this formula, one built by analogy with a form of Ti₄Re₃Cu, in space group P4/mmm, lies 18 meV per atom below the crystal."]}, "run_times": {"this_property": ["r²SCAN single point with electric field gradients, 2 runs (8 atoms, spin-polarised): 2.5 min (1,584 k-points) and 4.6 min (3,332 k-points) on 16 vCPUs (Intel Xeon).", "r²SCAN single point (8 atoms, 704 k-points, spin-polarised): 44 s on 16 vCPUs (Intel Xeon).", "Together these used 2.1 vCPU-hours."]}}